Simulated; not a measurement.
{"reaction": "La(SiH3)3 → La(SiH3)2 + SiH3", "what": "Loss of SiH3 from tris(silyl)lanthanum as a radical, in the gas", "ligands": {"SiH3": "silyl"}, "about": "Each species is calculated as one uncharged molecule in vacuum, in its lowest form found, whatever its form in a real solid, liquid or vapour. Molecules are chosen to fill series, and some have never been made.", "series": ["Loss of SiH3 from M(SiH3)3 as a radical, in the gas", "Loss of X from LaX3 as a radical, in the gas", "Loss of SiH3 from La(SiH3)Z2 as a radical, in the gas"], "method": {"program": "The DFT code, in Gaussian basis sets, with all electrons and scalar relativity (X2C).", "structures": "Shapes, conformers and spins were searched with the learned potential OrbMol-v2. The lowest few of each spin were then relaxed in PBE0-D3(BJ), which also gave the harmonic vibrations. That used x2c-TZVPPall on C and H, and the energies' basis on other atoms.", "energies": "Single points on those structures, each with a search for lower electronic states, in x2c-TZVPPall (quadruple zeta from K on) with added diffuse functions, and with no counterpoise correction. Open shells are unrestricted, and so is a singlet where that lowers it. Each species has the spin that is lowest in ωB97M-V, which is the main method. ωB97M(2) is a double hybrid. Its second-order term can fail badly for a partly filled d shell, above all in the first row.", "CCSD(T)": "On restricted Hartree–Fock orbitals, in x2c-TZVPPall, plus MP2's change on going to x2c-QZVPPall with added diffuse functions. Hf to Hg instead have cc-pwCVTZ-PP and cc-pwCVQZ-PP, with core potentials. The valence is correlated, with any shells just under it, and the rest is frozen. It isn't extrapolated to a complete basis.", "thermal_terms": "An ideal gas at 1 bar, of rigid rotors with PBE0-D3(BJ)'s unscaled harmonic vibrations. The entropy of modes under about 100 cm⁻¹ is damped by Grimme's formula. Only one conformer counts, so entropies and free energies of floppy molecules are rough. All the methods share these terms, and the spin–orbit shift.", "charges_and_bond_orders": "Intrinsic charges and spin populations come from the DFT code's own form of intrinsic atomic orbitals, and bond orders are Wiberg–Mayer indices in similar orbitals.", "spin_orbit_coupling": "Its shift is that of self-consistent two-component PBE0, in a triple-zeta basis with spin–orbit core potentials on heavy atoms. A light degenerate radical has its first-order lowering instead, and a free F, Cl or Br atom has its hydride's shift plus that lowering (an atom's from the DFT code's built-in PBE atom)."}, "check_against_measurements": "This reaction counts as unchecked, as the check had too few cases like it. On 30 measured transition metals' bond enthalpies (nearly all to F, Cl or methyl, and none of them to Zr or Hf), ωB97M-V is off by a mean of 18 kJ/mol (4.8%), and passes the marks that were set beforehand.", "check_of_the_search": "Of 139 random reactions that were searched again, with 2.5 times the effort and other random starts, 0 of 263 species and 2 of 32 saddles came out over 4 kJ/mol lower. The largest fall in a barrier was 41 kJ/mol (13%). The reaction enthalpies moved by a mean of 0.1 kJ/mol (0.04%). That leaves out 1 whose repeat hadn't ended.", "products_less_reactants": {"enthalpy_at_298_K_kJ_per_mol": {"ωB97M-V": 225.2, "PBE0-D3(BJ)": 219.9, "r²SCAN-D4": 208.3, "ωB97M(2)": 221.7, "CCSD(T)": 225.8}, "agreement": "The 5 values agree on its sign. They span 18 kJ/mol, or 8% of ωB97M-V's.", "its_parts_kJ_per_mol": {"ωB97M-V electronic energy": 231.5, "spin–orbit shift": 0.0, "PBE0-D3(BJ) zero-point energy": -4.5, "heating to 298 K": -1.9}, "PBE0-D3(BJ)_entropy_at_298_K_J_per_mol_K": 130, "ωB97M-V_Gibbs_energy_at_1_bar_kJ_per_mol": {"298 K": 186, "500 K": 158, "700 K": 129}, "D3(BJ)_dispersion's_part_of_PBE0's_value_kJ_per_mol": 5.6}, "the_broken_bond_in_PBE0-D3(BJ)": {"ligand": "SiH3", "distances_Å": {"La–Si": 3.023}, "bond_order": 0.89, "relaxed_force_constant_N_per_m": 75, "ligand's_intrinsic_charge_e": -0.36, "ligand's_Bader_charge_e": -0.58, "electronic_energy_to_part_the_unrelaxed_fragments_kJ_per_mol": 246, "their_relaxation_afterwards_kJ_per_mol": {"the rest": -12, "the ligand": -9}}, "ceilings_on_the_rate": {"method": "A rough ceiling, as no path was searched: the equilibrium constant, times the rate at which the two products would rejoin if every collision of hard spheres 5 Å across did so, and at most kT/h. A barrier to rejoining, a change of spin or the need to line up makes the real rate lower, perhaps by powers of ten. It's the forward rate alone, in the high-pressure limit, so a small molecule at a reactor's pressure can be far slower, and a surface far faster. The rates aren't checked against measurements, and an error of 10 kJ/mol changes one 8-fold at 300 °C. The methods share their entropies, whose error can be tenfold too, and isn't in the spread.", "200 °C": {"log10_of_the_rate_per_s": {"ωB97M-V": -8.0, "PBE0-D3(BJ)": -7.4, "r²SCAN-D4": -6.1, "ωB97M(2)": -7.6, "CCSD(T)": -8.0}, "spread_across_methods_in_powers_of_ten": 1.9, "in_ωB97M-V": {"set_by": "the products' parting", "ΔH_kJ_per_mol": 222, "log10_of_the_prefactor_of_exp(−ΔH/RT)_per_s": 16.6}}, "300 °C": {"log10_of_the_rate_per_s": {"ωB97M-V": -3.6, "PBE0-D3(BJ)": -3.1, "r²SCAN-D4": -2.0, "ωB97M(2)": -3.3, "CCSD(T)": -3.6}, "spread_across_methods_in_powers_of_ten": 1.6, "in_ωB97M-V": {"set_by": "the products' parting", "ΔH_kJ_per_mol": 221, "log10_of_the_prefactor_of_exp(−ΔH/RT)_per_s": 16.5}}, "400 °C": {"log10_of_the_rate_per_s": {"ωB97M-V": -0.5, "PBE0-D3(BJ)": -0.1, "r²SCAN-D4": 0.8, "ωB97M(2)": -0.3, "CCSD(T)": -0.6}, "spread_across_methods_in_powers_of_ten": 1.4, "in_ωB97M-V": {"set_by": "the products' parting", "ΔH_kJ_per_mol": 219, "log10_of_the_prefactor_of_exp(−ΔH/RT)_per_s": 16.5}}}, "species": [{"species": "La(SiH3)3", "name": "tris(silyl)lanthanum", "formula": "H9LaSi3", "spin": "singlet", "starts_relaxed": {"by the learned potential": 16, "by DFT, until clearly higher": 1}, "in_PBE0-D3(BJ)": {"bonds_to_the_centre": [{"ligand": "SiH3", "count": 2, "distances_Å": {"La–Si": 3.023}, "bond_order": 0.89, "relaxed_force_constant_N_per_m": 75, "ligand's_intrinsic_charge_e": -0.36}, {"ligand": "SiH3", "count": 1, "distances_Å": {"La–Si": 2.87}, "bond_order": 0.93, "relaxed_force_constant_N_per_m": 109, "ligand's_intrinsic_charge_e": -0.27}], "angles_degrees": {"Si–La–Si": [118, 119]}, "centre's_charge_e": {"intrinsic": 0.99, "Bader": 1.73}, "dipole_moment_D": 2.13, "highest_filled_level_eV": -6.35, "orbital_gap_eV": 3.75, "zero_point_energy_kJ_per_mol": 177.4, "entropy_at_298_K_J_per_mol_K": 467, "strongest_harmonic_infrared_bands_[cm⁻¹,km/mol]": [[822, 543], [840, 262], [1735, 295], [2117, 261], [2149, 356]], "atoms_Å": "La 0.000 0.000 0.000; Si 0.947 -1.200 -2.608; H 2.051 -2.212 -2.523; H 1.486 -0.137 -3.525; H -0.129 -1.865 -3.414; Si -2.750 0.783 0.247; H -3.392 1.391 1.455; H -3.666 1.124 -0.888; H -1.600 1.841 -0.008; Si 1.578 -0.630 2.500; H 2.176 0.618 3.090; H 0.761 -1.205 3.620; H 2.740 -1.564 2.348"}}, {"species": "La(SiH3)2", "name": "bis(silyl)lanthanum", "formula": "H6LaSi2", "spin": "doublet", "⟨S²⟩_in_ωB97M-V": 0.752, "starts_relaxed": {"by the learned potential": 16, "by DFT, until clearly higher": 1}, "in_PBE0-D3(BJ)": {"bonds_to_the_centre": [{"ligand": "SiH3", "count": 2, "distances_Å": {"La–Si": 2.832}, "bond_order": 0.95, "relaxed_force_constant_N_per_m": 100, "ligand's_intrinsic_charge_e": -0.3}], "angles_degrees": {"Si–La–Si": [117]}, "centre's_charge_e": {"intrinsic": 0.59, "Bader": 1.26}, "centre's_intrinsic_spin_population": 1.01, "dipole_moment_D": 4.28, "highest_filled_level_eV": -4.24, "orbital_gap_eV": 2.07, "zero_point_energy_kJ_per_mol": 117.5, "entropy_at_298_K_J_per_mol_K": 380, "strongest_harmonic_infrared_bands_[cm⁻¹,km/mol]": [[923, 589], [970, 212], [1742, 536], [2101, 434], [2152, 308]], "atoms_Å": "La 0.000 0.000 0.000; Si -2.574 1.079 0.477; H -3.069 1.376 1.869; H -2.279 -0.466 0.637; H -3.837 1.028 -0.326; Si 0.507 -0.987 -2.606; H -0.248 -0.846 -3.891; H 0.724 0.535 -2.238; H 1.901 -1.326 -3.065"}}, {"species": "SiH3", "name": "silyl radical", "formula": "H3Si", "smiles": "[SiH3]", "spin": "doublet", "⟨S²⟩_in_ωB97M-V": 0.751}], "run_times": ["search over shapes, conformers and spins, with the learned potential OrbMol-v2, 3 runs (4 to 13 atoms): 11 to 34 s each on 4 vCPUs (AMD EPYC, Intel Xeon).", "PBE0-D3(BJ) relaxations and vibrations, in the DFT code (13 atoms): 256 s on 8 vCPUs (AMD EPYC).", "single points in four functionals, with PBE0's charges and bond orders, in the DFT code (13 atoms): 222 s on 8 vCPUs (AMD EPYC).", "PBE0-D3(BJ) relaxations and vibrations, in the DFT code, 2 runs (4 to 9 atoms): 9 to 707 s each on 4 vCPUs (AMD EPYC).", "single points in four functionals, with PBE0's charges and bond orders, in the DFT code, 2 runs (4 to 9 atoms): 11 to 295 s each on 4 vCPUs (AMD EPYC).", "PBE0 single points without and with spin–orbit coupling, in the DFT code, 3 runs (4 to 13 atoms): 4 to 72 s each on 4 vCPUs (AMD EPYC).", "CCSD(T) in a triple-zeta basis, and MP2 in a quadruple-zeta one, in the DFT code, 2 runs (9 to 13 atoms): 125 to 378 s each on 16 vCPUs (AMD EPYC, Intel Xeon).", "CCSD(T) in a triple-zeta basis, and MP2 in a quadruple-zeta one, in the DFT code (4 atoms): 4 s on 4 vCPUs (AMD EPYC).", "PBE0-D3(BJ) single points of the two unrelaxed fragments, in the DFT code (9 atoms): 33 s on 4 vCPUs (AMD EPYC)."]}